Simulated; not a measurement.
{"series": "Exchange of OEt in Ta(OEt)5 with a co-reactant, in the gas", "what_changes": "the co-reactant", "about": "These values are gathered from the members' own records, and the series may have further members that aren't given here. A pair of members is compared in the methods that have both. The methods disagree on it if two put it in opposite orders, each by more than any stated margin, and it's otherwise too close to tell if one is within that margin. Signs are counted likewise. A percentage is null where the mean size is within the margin. Agreement between methods doesn't show that they're right.", "quantities": [{"quantity": "the reaction's enthalpy at 298 K, in kJ/mol", "methods_and_checks": ["Single points, in Gaussian bases, on PBE0-D3(BJ) structures, with shared vibrational and spin–orbit terms. CCSD(T) is in a triple-zeta basis, with MP2's correction to quadruple zeta. A member may never have been made. The check that follows covers only the members that are marked as within it. On 30 measured exchange enthalpies (nearly all the mean, per ligand, of replacing all of a centre's halides, methyls or hydrides with HF or water), ωB97M-V is off by a mean of 5 kJ/mol (11%), and passes the marks that were set beforehand."], "members": [{"member": "H2, which leaves H on the centre and gives H–OEt", "ωB97M-V": 122.2, "PBE0-D3(BJ)": 114.8, "r²SCAN-D4": 130.2, "ωB97M(2)": 125.9, "CCSD(T)": 132.4}, {"member": "SiH4, which leaves H on the centre and gives SiH3–OEt", "ωB97M-V": 47.8, "PBE0-D3(BJ)": 48.1, "r²SCAN-D4": 52.9, "ωB97M(2)": 51.2, "CCSD(T)": 55.4}, {"member": "HF, which leaves F on the centre and gives H–OEt", "ωB97M-V": -43.6, "PBE0-D3(BJ)": -41.4, "r²SCAN-D4": -46.6, "ωB97M(2)": -39.3, "CCSD(T)": -36.2}, {"member": "NH3, which leaves NH2 on the centre and gives H–OEt", "ωB97M-V": 49.7, "PBE0-D3(BJ)": 46.7, "r²SCAN-D4": 51.8, "ωB97M(2)": 52.1, "CCSD(T)": 53.4}, {"member": "H2O, which leaves OH on the centre and gives H–OEt", "ωB97M-V": 12.0, "PBE0-D3(BJ)": 11.5, "r²SCAN-D4": 10.7, "ωB97M(2)": 14.4, "CCSD(T)": 16.3}, {"member": "H2S, which leaves SH on the centre and gives H–OEt", "ωB97M-V": 24.0, "PBE0-D3(BJ)": 12.6, "r²SCAN-D4": 20.9, "ωB97M(2)": 21.5, "CCSD(T)": 24.6}], "agreement": {"margin": 4.0, "all methods": {"on_each_member's_sign": {"agree": 6, "disagree": 0}, "on_each_pair's_order": {"agree": 13, "disagree": 0, "too_close_to_tell": 2}}, "PBE0-D3(BJ) against ωB97M-V": {"on_each_member's_sign": {"agree": 6, "disagree": 0}, "on_each_pair's_order": {"agree": 13, "disagree": 0, "too_close_to_tell": 2}, "mean_difference": -3.3, "mean_absolute_difference_as_percent_of_the_mean_size": 8.3, "mean_absolute_difference_in_changes_between_members_as_percent_of_their_mean_size": 9.7}, "r²SCAN-D4 against ωB97M-V": {"on_each_member's_sign": {"agree": 6, "disagree": 0}, "on_each_pair's_order": {"agree": 14, "disagree": 0, "too_close_to_tell": 1}, "mean_difference": 1.3, "mean_absolute_difference_as_percent_of_the_mean_size": 7.6, "mean_absolute_difference_in_changes_between_members_as_percent_of_their_mean_size": 8.6}, "ωB97M(2) against ωB97M-V": {"on_each_member's_sign": {"agree": 6, "disagree": 0}, "on_each_pair's_order": {"agree": 14, "disagree": 0, "too_close_to_tell": 1}, "mean_difference": 2.28, "mean_absolute_difference_as_percent_of_the_mean_size": 6.2, "mean_absolute_difference_in_changes_between_members_as_percent_of_their_mean_size": 4.0}, "CCSD(T) against ωB97M-V": {"on_each_member's_sign": {"agree": 6, "disagree": 0}, "on_each_pair's_order": {"agree": 14, "disagree": 0, "too_close_to_tell": 1}, "mean_difference": 5.63, "mean_absolute_difference_as_percent_of_the_mean_size": 11.3, "mean_absolute_difference_in_changes_between_members_as_percent_of_their_mean_size": 6.5}}}, {"quantity": "the saddle point's enthalpy over the separate reactants at 298 K, in kJ/mol", "methods_and_checks": ["Single points, in Gaussian bases, on PBE0-D3(BJ) structures, with shared vibrational and spin–orbit terms. CCSD(T) is in a triple-zeta basis, with MP2's correction to quadruple zeta. A member may never have been made. The check that follows covers only the members that are marked as within it. A check on 9 measured activation energies (of β-hydride elimination from alkyls of B, Al and Ga, and of the decay of SiH4, Si2H6 and GeH4) missed its marks, as only 5 gave a saddle in PBE0. With ωB97M-V added for such saddles, 9 of the same cases give one, and ωB97M-V is off by a mean of 10 kJ/mol (6.3%), and most on Si2H6, whose saddle lies under its products. Its changes between like molecules are 83% off, and too few are clear for a verdict. Any complex of the two reactants isn't calculated here. Where a Lewis acid meets a base such as NH3 or H2O, the barrier from their complex can be higher by 100 kJ/mol or more."], "members": [{"member": "H2, which leaves H on the centre and gives H–OEt", "note": "In enthalpy the saddle lies below the separate products, so parting those takes more than this barrier.", "ωB97M-V": 113.5, "PBE0-D3(BJ)": 102.2, "r²SCAN-D4": 104.6, "ωB97M(2)": 113.9}, {"member": "NH3, which leaves NH2 on the centre and gives H–OEt", "note": "In enthalpy the saddle lies below the separate products, so parting those takes more than this barrier.", "ωB97M-V": 12.3, "PBE0-D3(BJ)": 8.9, "r²SCAN-D4": 7.8, "ωB97M(2)": 12.9}, {"member": "H2O, which leaves OH on the centre and gives H–OEt", "note": "The saddle lies below the separate reactants, which first bind to each other. In enthalpy the saddle lies below the separate products, so parting those takes more than this barrier.", "ωB97M-V": -17.9, "PBE0-D3(BJ)": -18.4, "r²SCAN-D4": -25.3, "ωB97M(2)": -16.0}, {"member": "H2S, which leaves SH on the centre and gives H–OEt", "note": "In enthalpy the saddle lies below the separate products, so parting those takes more than this barrier.", "ωB97M-V": 13.5, "PBE0-D3(BJ)": 2.0, "r²SCAN-D4": 1.6, "ωB97M(2)": 12.0}], "agreement": {"margin": 4.0, "all methods": {"on_each_member's_sign": {"agree": 3, "disagree": 0, "too_close_to_tell": 1}, "on_each_pair's_order": {"agree": 5, "disagree": 0, "too_close_to_tell": 1}}, "PBE0-D3(BJ) against ωB97M-V": {"on_each_member's_sign": {"agree": 3, "disagree": 0, "too_close_to_tell": 1}, "on_each_pair's_order": {"agree": 5, "disagree": 0, "too_close_to_tell": 1}, "mean_difference": -6.67, "mean_absolute_difference_as_percent_of_the_mean_size": 17.0, "mean_absolute_difference_in_changes_between_members_as_percent_of_their_mean_size": 10.3}, "r²SCAN-D4 against ωB97M-V": {"on_each_member's_sign": {"agree": 3, "disagree": 0, "too_close_to_tell": 1}, "on_each_pair's_order": {"agree": 5, "disagree": 0, "too_close_to_tell": 1}, "mean_difference": -8.18, "mean_absolute_difference_as_percent_of_the_mean_size": 20.8, "mean_absolute_difference_in_changes_between_members_as_percent_of_their_mean_size": 6.0}, "ωB97M(2) against ωB97M-V": {"on_each_member's_sign": {"agree": 4, "disagree": 0}, "on_each_pair's_order": {"agree": 5, "disagree": 0, "too_close_to_tell": 1}, "mean_difference": 0.35, "mean_absolute_difference_as_percent_of_the_mean_size": 2.8, "mean_absolute_difference_in_changes_between_members_as_percent_of_their_mean_size": 2.6}}}]}